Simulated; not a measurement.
{"formula": "CeO2", "space_group": "Fm-3m", "property": "relaxed structure and ground state", "method": {"name": "revPBE+D3", "program": "dft", "in_general": "The crystal is relaxed with density functional theory in a plane-wave PAW code, using revPBE+D3, with spin. That is revPBE, a GGA functional, with the D3(BJ) correction for dispersion forces. DFT starts from a learned potential's guess (PET-MAD or PET-OMat) where that lies near the starting structure, and from the starting structure too where the guess goes far. A few collinear magnetic orders are tried wherever a moment survives, and the relaxation keeps the starting symmetry unless such an order lowers it. All this is at 0 K, for perfectly ordered crystals, without zero-point energy, spin–orbit coupling or a Hubbard U."}, "structure": {"cell": {"a": 5.434}, "sites": [["Ce", "4a", 0, 0, 0], ["O", "8c", 0.25, 0.25, 0.25]], "relaxed_in": "revPBE+D3", "starting_structure": "a measured one from the Crystallography Open Database", "before_relaxation": {"space_group": "Fm-3m", "cell": {"a": 5.41}, "sites": [["Ce", "4a", 0, 0, 0], ["O", "8c", 0.25, 0.25, 0.25]]}}, "values": {"volume_Å3_per_atom": 13.37, "density_g_per_cm3": 7.12, "formation_energy_eV_per_atom": -3.38, "band_gap_eV": 1.95, "least_direct_gap_eV": 2.03, "magnetic_order": "none"}, "measured": ["Measured at 295 K: a = 5.410 Å (Artini et al., Inorganic Chemistry, 2015; COD 4343161). The relaxed volume is 1.3% larger."], "notes_on_the_results": {"notes": ["Relaxed CeO₂: space group Fm-3m, 3 atoms in the primitive cell, 13.37 Å³ per atom, 7.12 g/cm³", "Neighbours: Ce has 8 O at 2.35 Å [CeO₈ cube]. O has 4 Ce at 2.35 Å. The shortest Ce–Ce distance is 3.84 Å.", "Formation energy: −3.380 eV per atom, from fcc Ce (space group Fm-3m) and O₂ molecules.", "Magnetism: no moments survive from a start with parallel spins.", "Band gap (revPBE+D3): 1.95 eV, indirect, from a point near k = (0.53, 0.53, 0) to L. The least direct gap is 2.03 eV, at a point near k = (0.55, 0.55, 0). Here k is in the reciprocal axes of the conventional cell."]}, "run_times": {"this_calculation": ["revPBE+D3 single point, 2 runs (3 atoms): 1 s (1,024 k-points) and 5 s (6×6×6 k-mesh, spin-polarised) on 4 vCPUs (Intel Xeon).", "revPBE+D3 relaxation (3 atoms, 6×6×6 k-mesh, 4 steps): 4 s on 4 vCPUs (Intel Xeon).", "revPBE+D3 single point with band energies, 2 runs (3 atoms, 6×6×6 k-mesh): 1 s (bands at 69 k-points) and 1 s (bands at 22 k-points) on 4 vCPUs (Intel Xeon).", "s-dftd3, D3 dispersion energies at several volumes (3 atoms): 1 s on 4 vCPUs (AMD EPYC).", "Together these used 52 vCPU-seconds."]}}